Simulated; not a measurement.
{"formula": "YRh2Pt", "space_group": "R-3m", "property": "optical response and colour of a metal", "method": {"name": "r²SCAN", "program": "dft", "known_error": "In our tests on 21 metals, its reflectance near 633 nm missed the measured one by 4 percentage points in the median, but by 19 to 28 in copper, TiN and AuAl₂, and in an earlier test by 38 in VN."}, "notes": ["The spectrum is that of independent particles, without local fields or spin–orbit coupling. The free electrons' damping isn't calculated, but taken as 0.1 eV. The transitions between bands are smeared by 0.1 eV, and their lifetimes, which would smooth peaks and dips, are left out.", "A reflectance is a flat surface's at normal incidence, and the colour is that of its mirror reflection in daylight. They and ε are means over polarisations. The film is free-standing and has that mean ε, and the sunlight is AM1.5G. The sphere is far smaller than the wavelength, and a value for a range is a mean over photon energy.", "The lowest plasmon is taken as the first energy at which ε₁ rises through zero with an ε₂ under 2, or under 5 if that zero is sharp. The strongest peak of energy loss can lie far higher. Over 8 eV ε₁ often grazes zero, so the plasmon can be many eV wide, and another zero could have counted. Its energy hasn't been tested against measurement."], "values": {"unscreened_plasma_energy_of_free_electrons_eV": 3.41, "least_unscreened_plasma_energy_over_polarisations_eV": 3.32, "polarisation_of_plasmon_and_onset": "none, as they are those of the mean ε", "lowest_plasmon_eV": 9.85, "interband_onset_eV": null, "reflectance_percent": {"450 nm": 60, "550 nm": 62, "633 nm": 65, "650 nm": 64}, "permittivity_at_633_nm": {"ε1": -8.6, "ε2": 27}, "interband_ε2": {"0.5 eV": 82, "0.75 eV": 87, "1 eV": 70, "1.25 eV": 55, "1.5 eV": 36, "2 eV": 26, "3 eV": 16, "5 eV": 6.9}, "plasmonic_quality_−ε1/ε2_at_633_nm": 0.32, "colour_CIELAB": {"L*": 83, "a*": 1, "b*": 3, "C*": 3}, "sunlight_absorbed_by_an_opaque_piece_percent": 33, "daylight_through_a_10_nm_film_percent": 19, "width_of_hyperbolic_range_eV": 0.0, "absorption_of_a_small_sphere_in_water_um2_per_um3": {"400 to 700 nm": 13, "700 to 1350 nm": 3.5}, "mean_interband_ε2_from_800_to_2500_nm": 66}, "structure": {"cell": {"a": 5.252, "c": 26.299}, "sites": [["Y", "3a", 0, 0, 0], ["Y", "6c", 0, 0, 0.1384], ["Rh", "18h", 0.1653, 0.8347, 0.2499], ["Pt", "3b", 0, 0, 0.5], ["Pt", "6c", 0, 0, 0.3331]], "relaxed_in": "r²SCAN", "starting_structure": "a guess, made by putting other elements into another crystal's structure, and relaxing or resizing it with learned potentials"}, "ground_state": {"method": "r²SCAN", "program": "dft", "energy_above_hull_meV_per_atom": 0, "magnetic_order": "none"}, "notes_on_the_results": {"notes": ["The free electrons' plasma energy is 3.41 eV (3.5 across c and 3.3 along c). The mean ε₁ first rises through zero at 0.50 eV, but with an ε₂ of 91 that is too damped to count as a plasmon. The lowest zero that is sharp, or has little loss, is the plasmon at 9.85 eV.", "The mean ε₂ of the transitions between bands is already over 1 at 0.3 eV, the lowest energy that is looked at, so no onset is given. A clear window, in which it stays under 1 just above the plasmon, is looked for only where the plasmon lies under 5 eV.", "At 633 nm, by axis, ε is −3.6 + 27i across c and −19 + 27i along c. Depending on the polarisation, it reflects 61% across c and 73% along c, a contrast of 12 points.", "The absorption of a small sphere of it in water has no strong, clear peak between 0.5 and 5 eV, but rises to 76 μm² per μm³ by 5 eV. The sphere's plasmon needs ε₁ near −3.5 and a small ε₂.", "From 0.76 eV to 1.09 eV, ε₁ is negative for one polarisation and positive for another, and that is the widest of several such stretches. But to count as hyperbolic it has to be larger in size than ε₂ in both, and no such range is 0.05 eV wide. Within that stretch it comes nearest at 0.94 eV, where ε is −12 + 66i across c and 17 + 91i along c."]}, "run_times": {"this_property": ["r²SCAN single point with independent-particle optics (12 atoms, 256 k-points, 218 bands, k·p interpolation between the k-points): 2.6 min on 4 vCPUs (AMD EPYC)."]}}